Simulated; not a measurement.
{"defect": "In in place of Si", "place": "0.3 Å into the amorphous SiO₂ from interface 1, amorphous InGaZnO₄ under amorphous SiO₂", "stack": "amorphous SiO₂ on amorphous InGaZnO₄ (model 2)", "series": ["In on the Si site of amorphous SiO₂ in a stack of amorphous SiO₂ on amorphous InGaZnO₄ (model 2), by its depth at interface 1, amorphous InGaZnO₄ under amorphous SiO₂"], "model": "The clean cell has 245 atoms and is 11.0 × 11.0 Å in the plane. It repeats 14 Å of amorphous InGaZnO₄ and 13 Å of amorphous SiO₂, with no vacuum. The periodic stack has 14 Å of amorphous InGaZnO₄ and 13 Å of amorphous SiO₂, with two abrupt interfaces and no hydrogen. Both glasses were melted and quenched together, with walls to keep their cations from mixing, on the learned potential NEP89, and then annealed on the learned potential PET-MAD, while a restraint kept the layers from polarising along the normal. This one was chosen from 8 that r²SCAN relaxed, by their energies, gaps, built-in fields and odd coordinations. r²SCAN aged it by keeping whichever of 280 local disturbances lowered it, and relaxed its atoms and its period at a fixed area. It is one model of many possible local structures.", "method": "Plane-wave PAW DFT in our DFT code, with waves that fade out about a cutoff of 510 eV and end at 561, the one k-point (¼, ¼, ¼) and 0.01 eV of Gaussian smearing. The meta-GGA r²SCAN and the screened hybrid HSE06 each relaxed all the atoms, at a fixed lattice. The learned potential PET-MAD, which knows no charge, relaxed 48 starts near this site and proposed 19 forms. Rough neutral single points, and then the relaxed states' orbitals, suggested which charges could be stable with the Fermi level between about -1.4 and 4.2 eV on HSE06's scale below. No charge past ±4 was tried, nor past ±2 in a cell that differs from the clean one only by an O atom or an added H. r²SCAN relaxed the likeliest forms, and some that were built by rule, with the charge +1, 0 or −1. In each charge that it held, it also relaxed any new form among the lowest two that another learned potential found from those forms and 32 or more distortions. That search had two rounds, whose starts and forms are counted together, repeats included. The second had more and other distortions, and handed up to twice as many forms to r²SCAN. HSE06 relaxed the lowest of them and further starts, with the charge +1, 0 or −1. Each charge's lowest state was then solved again, in every functional, with a free spin and a search for lower electronic states. A charge counts only if it stays at the defect. Its periodic images are removed by this study's own solution of Komsa and Pasquarello's model, with a Gaussian charge and a fitted dipole between layers of calculated permittivity, lined up at the far atoms. As a check, HSE06 relaxed each state again in a cell of twice the area, without that search. A layer's band edges are calculated apart, in the same functional on a k-mesh, and lined up by the potential at its inner atoms. They are the bulk material's, and lack a thin layer's confinement, though a monolayer's are those of the lone sheet. A crystal's have r²SCAN's shift from spin–orbit coupling, which nothing else has, and a glass's lie in the tails of its bands. No energy has vibrations or temperature.", "known_errors": "Against 10 measured levels of dangling bonds at Si and SiC under SiO₂, HSE06 was 0.58 eV off on average (28% of the gap). That failed our check, as it did no better between like cases than predicting no change. On Si its +1/0 levels were on average 0.31 eV too low (28%), and its 0/−1 levels 0.13 eV too high (12%). On SiC those of a C adatom over a second-layer C, which may not be the measured centre, were 2.01 eV too high (62%). Against 46 measured levels of main-group defects in bulk crystals, placed in the middle of such stacks' channels, HSE06 gave a value for 43, and was 0.13 eV off on average (7% of the gap). That missed our marks, but beat predicting no change between like cases. Against 24 measured levels of transition metals placed likewise, HSE06 was 0.18 eV off on average (13% of the gap). That passed our check. Against 9 measured levels in insulators, which are less surely assigned, HSE06 gave a value for 7, and was 0.54 eV off on average (8% of the insulator's calculated gap), mostly too low. That missed our marks, but beat predicting no change between like cases. Against 36 measured valence offsets at insulators, HSE06 was 0.73 eV off on average (36% of their size), mostly too low. That missed our marks, but beat predicting no change between like cases. HSE06's isotropic hyperfine couplings were a median of 22% from 9 measured ones. That missed our marks, but beat predicting no change between like cases. This stack's HSE06 barrier for holes from amorphous InGaZnO₄ into amorphous SiO₂, as a mean over its interfaces, is 0.48 eV (30%) under one laboratory's measurement. A 4×4 k-mesh moved r²SCAN's formation energies of seven defects by up to 0.03 eV (about 1%) in a stack on Si that is 12 Å wide, and a Si vacancy's by 0.18 eV (about 5%) in one of 11 Å. The search for forms had one round unless the method says two, and it can miss a lower one, above all in a glass. After one round, a harder search put some charge over 0.1 eV lower in r²SCAN in 18 of 70 random defects, by 0.55 eV on average (19% of those formation energies) and up to 1.3. After two, a third round did so in 8 of 50 others, by 0.47 eV on average (23% of those formation energies) and up to 1.0. A state with fewer than two unpaired electrons had our DFT code's light search for lower electronic states, and its standard one lowered none of 180 such states. In 139 defects, VASP's r²SCAN levels on the same structures differed by 0.02 eV on average (0.8% of the first layer's HSE06 gap).", "notes": ["In HSE06 these atoms have left their sites in the clean stack, by up to 1.6 Å: in charge +1, O76. The energies and levels of such a charge include that rearrangement.", "In HSE06's charge +1 the stack's own anions have bonded to each other (O76–O233), which takes two holes. A level that makes such a bond may be the stack's own, and the search reaches it beside only some defects.", "In HSE06's charge +1 the atoms that have moved or rebonded reach nearly or right across the cell, so that form may need its own periodic images. ", "The defect may have further levels in its own layer's wider gap, since a charge whose orbital lies in the bands of amorphous InGaZnO₄ can't be kept on it here."], "conventions": "Edges, levels and orbitals count from each functional's own valence edge of amorphous InGaZnO₄, where that layer comes nearest to the defect. A formation energy has the Fermi level there, and exchanges atoms with tetragonal In and Si. A solid element has its r²SCAN structure, a dense k-mesh, and no spin unless it's Cr, Mn, Fe, Co or Ni. A hybrid's energy for a metal is a doubtful zero, as the program often warned there of an unstable state, and its search lowered Co and Ni by 0.1 to 0.3 eV an atom. Atoms keep their numbers in the clean stack. The near atoms' places count from the defect's centre, with z across the layers. Each is at its periodic image nearest that, so a bond may cross the cell's edge. An IAO charge is an atom's charge in our DFT code's intrinsic atomic orbitals. A distortion includes any shift of whole layers against each other, which so small a cell can exaggerate.", "the_site_in_the_clean_stack_in_HSE06": {"atoms": [{"atom": "Si157", "bonds_angstrom": ["O 1.623", "O 1.637", "O 1.638", "O 1.640"], "bond_angles_degrees": [102.3, 103.8, 104.8, 109.7, 115.8, 120.9], "iao_charge": 1.75}]}, "band_edges_eV": {"HSE06": {"amorphous InGaZnO₄": {"valence": 0.0, "conduction": 2.62}, "amorphous SiO₂": {"valence": -1.45, "conduction": 6.02}}, "HISS": {"amorphous InGaZnO₄": {"valence": 0.0, "conduction": 3.55}, "amorphous SiO₂": {"valence": -1.61, "conduction": 6.93}}, "TASK": {"amorphous InGaZnO₄": {"valence": 0.0, "conduction": 2.47}, "amorphous SiO₂": {"valence": -1.68, "conduction": 6.82}}, "r²SCAN": {"amorphous InGaZnO₄": {"valence": 0.0, "conduction": 1.51}, "amorphous SiO₂": {"valence": -1.43, "conduction": 4.93}}}, "lowest held charges as the Fermi level rises through the gap of amorphous InGaZnO₄": {"HSE06": ["+1", "0", "−1"], "HISS": ["+1", "0", "−1"], "TASK": ["−1"], "r²SCAN": ["−1"]}, "charge_transition_levels": [{"charges": "+1/0", "eV": {"HSE06": 0.49, "HISS": 0.96, "TASK": -0.93}, "against amorphous InGaZnO₄": {"in the gap": ["HSE06", "HISS"], "under the valence edge": ["TASK"]}, "in_HSE06": {"both_charges_can_be_the_lowest": true, "mass_weighted_distortion_angstrom_root_u": 14.2, "note": "The two charges differ in their bonds, so the distortion and any relaxation energy include that rebonding, which may have a barrier.", "from the edges of amorphous InGaZnO₄, eV": {"over_valence": 0.49, "under_conduction": 2.13}, "from the edges of amorphous SiO₂, eV": {"over_valence": 1.95, "under_conduction": 5.53}}}, {"charges": "0/−1", "eV": {"HSE06": 0.78, "HISS": 1.22, "TASK": -0.14}, "against amorphous InGaZnO₄": {"in the gap": ["HSE06", "HISS"], "under the valence edge": ["TASK"]}, "in_HSE06": {"both_charges_can_be_the_lowest": true, "mass_weighted_distortion_angstrom_root_u": 7.9, "note": "The two charges differ in their bonds, so the distortion and any relaxation energy include that rebonding, which may have a barrier.", "from the edges of amorphous InGaZnO₄, eV": {"over_valence": 0.78, "under_conduction": 1.84}, "from the edges of amorphous SiO₂, eV": {"over_valence": 2.24, "under_conduction": 5.24}, "at the fixed atoms of charge 0": {"vertical_level_eV": 2.8, "relaxation_energy_eV": 2.02}, "eV in a cell of twice the area": 0.8}}], "U = E(q+1) + E(q−1) − 2E(q), in eV, by q": {"0": {"HSE06": 0.29, "HISS": 0.26, "TASK": 0.79}}, "charge_states": [{"charge": "+1", "formation_energy_eV": {"HSE06": 5.99, "HISS": 5.81, "r²SCAN": 6.67}, "in_HSE06": {"net_spin_moment_mu_B": 0, "atoms": [{"atom": "In246", "bonds_angstrom": {"O204": 2.002, "O177": 2.018, "O186": 2.061, "O233": 2.14, "O76": 2.304}, "iao_charge": 1.31}, {"atom": "Ga15", "bonds_angstrom": {"O230": 1.804, "O89": 1.853, "O119": 1.88, "O202": 1.882}, "bond_angles_degrees": [93.3, 101.1, 109.0, 109.0, 118.2, 122.4], "iao_charge": 1.09, "iao_charge_in_the_clean_stack": 1.09}, {"atom": "O191", "bonds_angstrom": {"Ga11": 1.911, "Ga17": 1.962, "In30": 2.208}, "bond_angles_degrees": [104.7, 120.9, 129.4], "iao_charge": -0.79, "iao_charge_in_the_clean_stack": -0.77}, {"atom": "In23", "bonds_angstrom": {"O222": 2.057, "O221": 2.081, "O212": 2.092, "O183": 2.181, "O192": 2.205}, "iao_charge": 1.22, "iao_charge_in_the_clean_stack": 1.21}, {"atom": "O99", "bonds_angstrom": {"Si158": 1.692, "Zn58": 2.041, "In24": 2.195}, "bond_angles_degrees": [103.1, 108.6, 148.3], "iao_charge": -0.96, "iao_charge_in_the_clean_stack": -0.93}, {"atom": "In24", "bonds_angstrom": {"O181": 2.069, "O79": 2.137, "O99": 2.195, "O77": 2.228, "O122": 2.228, "O212": 2.472}, "iao_charge": 1.25, "iao_charge_in_the_clean_stack": 1.24}, {"atom": "O76", "bonds_angstrom": {"O233": 1.498, "Zn56": 1.894, "In246": 2.304}, "bond_angles_degrees": [64.5, 95.7, 116.6], "iao_charge": -0.64, "iao_charge_in_the_clean_stack": -1.17}, {"atom": "In34", "bonds_angstrom": {"O98": 2.019, "O183": 2.138, "O222": 2.138, "O78": 2.165, "O82": 2.251}, "iao_charge": 1.29, "iao_charge_in_the_clean_stack": 1.29}], "new_bonds_angstrom": {"In24–O212": 2.47, "In36–O192": 2.34, "Zn56–O77": 2.02, "O76–O233": 1.5, "O76–In246": 2.3, "O177–In246": 2.02, "O186–In246": 2.06, "O204–In246": 2.0, "O233–In246": 2.14}, "broken_bonds_angstrom": {"Ga15–O191": 2.59, "In23–O99": 2.56, "In24–O76": 3.95, "In34–O192": 2.87, "In36–O87": 2.87, "Zn56–O233": 2.53, "Zn58–O76": 2.93}, "largest_move_of_a_host_atom_angstrom": {"within 5 Å": 1.67, "beyond": 0.61}, "included_correction_for_periodic_images_eV": -0.1, "near_atoms_angstrom": {"In246": [-0.31, -0.42, 0.25], "O76": [1.48, 0.07, -1.12], "O204": [0.66, 0.27, 1.85], "O186": [-1.59, 0.14, -1.27], "O233": [1.12, -1.38, -1.03], "O177": [-1.72, -1.52, 1.18], "O79": [-1.16, 2.83, -0.62], "Si164": [-0.11, 1.17, 2.91], "Zn56": [1.12, 0.25, -2.97], "O210": [-0.75, 2.42, 2.06], "Zn44": [-2.85, -1.22, -1.71], "Si174": [-1.35, 3.35, 0.92], "In33": [-2.92, 1.73, -1.69], "Si156": [-1.79, -2.75, 2.18], "In36": [2.83, -2.73, -0.7], "Zn58": [3.06, 2.54, -0.95], "In24": [0.03, 3.57, -2.23], "O77": [0.86, 2.11, -3.69], "O99": [1.71, 4.07, -0.91], "O122": [-1.72, 2.63, -3.24], "O221": [2.31, -3.6, -2.46], "Si158": [2.41, 5.16, 0.19], "O78": [-4.33, 3.15, -2.59], "O183": [4.19, 3.77, -1.94], "O181": [-1.03, 5.25, -2.81], "O192": [3.51, -4.96, -0.59], "Ga11": [2.02, 3.05, -4.98], "O212": [1.51, 4.65, -3.89], "Ga17": [4.97, 2.47, -3.2], "O98": [-4.05, -5.17, -0.23], "O119": [2.42, 1.41, -6.09], "In23": [2.99, 5.44, -2.65], "O191": [3.89, 3.24, -4.63], "O82": [-3.58, -4.97, -3.1], "O202": [5.23, 0.9, -4.44], "In34": [-5.08, 5.01, -1.76], "Ga15": [4.27, 1.11, -6.05], "O222": [4.86, -5.07, -3.37], "O89": [4.1, -0.66, -6.59], "In30": [4.97, 5.06, -5.24], "O230": [5.3, 1.99, -7.24]}}}, {"charge": "0", "formation_energy_eV": {"HSE06": 6.48, "HISS": 6.77}, "in_HSE06": {"net_spin_moment_mu_B": 1, "atoms": [{"atom": "In246", "bonds_angstrom": {"O186": 2.029, "O233": 2.037, "O204": 2.037, "O76": 2.277, "O177": 2.367}, "iao_charge": 1.24}, {"atom": "O177", "bonds_angstrom": {"Si156": 1.669, "In246": 2.367}, "bond_angles_degrees": [154.1], "iao_charge": -0.54, "iao_charge_in_the_clean_stack": -0.94}], "new_bonds_angstrom": {"O76–In246": 2.28, "O177–In246": 2.37, "O186–In246": 2.03, "O204–In246": 2.04, "O233–In246": 2.04}, "largest_move_of_a_host_atom_angstrom": {"within 5 Å": 0.75, "beyond": 0.24}, "hirshfeld_spins": {"O177": 0.74, "O204": 0.16}, "hyperfine_couplings_MHz": [{"atom": "O177", "isotope": "O-17", "isotropic": -48.1, "principal_values": [-293.9, 74.3, 75.3]}, {"atom": "O204", "isotope": "O-17", "isotropic": -31.1, "principal_values": [-88.1, -3.0, -2.2]}, {"atom": "In246", "isotope": "In-115", "isotropic": -78.3, "principal_values": [-83.2, -76.7, -74.9]}, {"atom": "Si156", "isotope": "Si-29", "isotropic": 31.3, "principal_values": [29.4, 32.0, 32.3]}], "localised_orbitals": [{"eV": 1.9, "spin": "down", "filling": 0.0, "share_on_the_near_atoms": 0.9, "largest_shares": {"O177": 0.7, "O204": 0.15}}], "included_correction_for_periodic_images_eV": 0.0, "near_atoms_angstrom": {"In246": [0.0, 0.0, 0.0], "O186": [-1.69, 0.21, -1.1], "O233": [1.04, -1.27, -1.2], "O204": [0.5, -0.08, 1.97], "O76": [1.03, 1.54, -1.33], "O177": [-1.36, -1.51, 1.21], "O210": [-0.7, 2.15, 1.79], "Zn56": [1.13, 0.05, -2.68], "Si164": [-0.21, 1.04, 2.89], "O79": [-1.53, 3.06, -0.58], "Zn44": [-2.74, -1.24, -1.74], "In36": [2.54, -2.58, -0.66], "Si174": [-1.44, 3.35, 1.0], "Zn58": [2.78, 2.36, -1.11], "In33": [-3.0, 1.75, -1.68], "In24": [-0.01, 3.3, -2.1], "Si156": [-1.63, -2.81, 2.22]}}, "change of HSE06's formation energy in a cell of twice the area, eV": -0.05}, {"charge": "−1", "formation_energy_eV": {"HSE06": 7.27, "HISS": 7.99, "r²SCAN": 6.1}, "in_HSE06": {"net_spin_moment_mu_B": 0, "atoms": [{"atom": "In246", "bonds_angstrom": {"O204": 2.017, "O233": 2.043, "O177": 2.044, "O186": 2.058}, "bond_angles_degrees": [91.3, 94.3, 96.6, 113.9, 116.5, 143.0], "iao_charge": 1.25}, {"atom": "Zn59", "bonds_angstrom": {"O71": 1.955, "O119": 1.983, "O86": 2.111, "O131": 2.268}, "bond_angles_degrees": [77.6, 105.9, 109.1, 116.8, 117.3, 123.8], "iao_charge": 1.53, "iao_charge_in_the_clean_stack": 1.53}, {"atom": "O109", "bonds_angstrom": {"Ga3": 1.874, "In25": 2.175, "In38": 2.197}, "bond_angles_degrees": [93.6, 120.2, 133.4], "iao_charge": -0.86, "iao_charge_in_the_clean_stack": -0.9}], "new_bonds_angstrom": {"Zn59–O131": 2.27, "O177–In246": 2.04, "O186–In246": 2.06, "O204–In246": 2.02, "O233–In246": 2.04}, "broken_bonds_angstrom": {"Zn59–O109": 2.5}, "largest_move_of_a_host_atom_angstrom": {"within 5 Å": 0.7, "beyond": 0.35}, "included_correction_for_periodic_images_eV": 0.1, "near_atoms_angstrom": {"In246": [-0.22, -0.41, 0.23], "O186": [-1.6, 0.13, -1.19], "O233": [0.99, -1.38, -1.1], "O204": [0.74, 0.25, 1.87], "O76": [1.08, 1.56, -1.47], "O177": [-1.6, -1.56, 1.2], "Zn56": [0.99, -0.05, -2.54], "Si164": [-0.1, 1.12, 2.89], "O210": [-0.86, 2.26, 2.02], "O79": [-1.5, 2.97, -0.54], "Zn44": [-2.76, -1.3, -1.68], "In36": [2.52, -2.66, -0.59], "In33": [-2.96, 1.69, -1.65], "Zn58": [2.79, 2.3, -1.16], "Si174": [-1.46, 3.36, 1.03], "In24": [-0.02, 3.24, -2.09], "Si156": [-1.72, -2.82, 2.15], "O86": [-0.12, -0.3, -4.3], "O131": [2.5, -0.87, -3.7], "Zn59": [1.51, -0.24, -5.64], "O119": [2.42, 1.42, -6.2], "O71": [1.27, -1.63, -6.99], "O109": [-0.1, 0.64, -7.34], "Ga3": [-1.89, 1.11, -7.04], "In38": [-0.59, -1.41, -7.95], "In25": [1.59, 1.68, -8.23]}}, "change of HSE06's formation energy in a cell of twice the area, eV": -0.03, "higher_forms_without_the_electronic_search": {"r²SCAN": [{"eV_higher": 0.41, "net_spin_moment_mu_B": 0, "new_bonds_angstrom": {"Ga6–O202": 2.22, "In36–O192": 2.15, "Zn56–O186": 1.88, "Zn59–O131": 2.06, "O134–In246": 2.17, "O177–In246": 2.01, "O204–In246": 2.0, "O233–In246": 2.04}, "broken_bonds_angstrom": {"In34–O192": 3.12, "In36–O87": 3.28, "Zn56–O86": 3.14, "Zn56–O131": 3.43, "Zn59–O109": 2.65}}]}}], "to_add_to_HSE06's_formation_energies_eV": {"with Si from amorphous SiO₂ that is in equilibrium with the element O": -8.58}, "charges_tried_and_not_held": {"r²SCAN": {"0": "a hole lay in the stack's own filled states, wholly or in part"}}, "agreement_of_the_functionals": {"formation_energies_of_one_sign": "3 of 3"}, "run_times": ["r²SCAN relaxation in our DFT code, 14 runs (245 atoms): 64 to 1,357 s each on 16 vCPUs (AMD EPYC, AMD EPYC 9755, Intel Xeon, Intel Xeon 6975P-C).", "search of the defect's forms with the learned potential PET-MAD, 2 runs (245 atoms): 229 to 270 s each on 16 vCPUs (AMD EPYC, Intel Xeon).", "r²SCAN single point with a search for lower states in our DFT code, 3 runs (245 atoms): 119 to 272 s each on 16 vCPUs (AMD EPYC, AMD EPYC 9755).", "r²SCAN rough single points on the proposed forms in our DFT code, 6 runs (245 atoms): 42 to 207 s each on 16 vCPUs (Intel Xeon).", "relaxations with a learned potential, and not DFT, 3 runs (245 atoms): 7 to 15 s each on one shared H100.", "HSE06 relaxation in our DFT code, 3 runs (245 atoms): 499 to 1,115 s each on 16 vCPUs (AMD EPYC, AMD EPYC 9755, Intel Xeon Platinum 8375C).", "HSE06 single point with a search for lower states in our DFT code (245 atoms): 36 s on one H200.", "HSE06 relaxation in our DFT code, 2 runs (245 atoms): 776 to 2,172 s each on 32 vCPUs (AMD EPYC, Intel Xeon).", "HSE06 single point with a search for lower states in our DFT code, 3 runs (245 atoms): 800 to 1,006 s each on 32 vCPUs (AMD EPYC).", "HISS single point with a search for lower states in our DFT code, 3 runs (245 atoms): 55 to 86 s each on one H100.", "HISS single point with a search for lower states in our DFT code (245 atoms): 61 s on one H200.", "TASK single point with a search for lower states in our DFT code, 3 runs (245 atoms): 15 to 20 s each on one H100.", "TASK single point with a search for lower states in our DFT code (245 atoms): 170 s on 16 vCPUs (AMD EPYC).", "HSE06 single point with a search for lower states in our DFT code (245 atoms): 53 s on one H100.", "r²SCAN relaxation in our DFT code (245 atoms): 21 s on one H100.", "HSE06 relaxation in our DFT code (490 atoms): 28 s on one H200.", "HSE06 relaxation in our DFT code, 3 runs (490 atoms): 46 to 109 s each on one H100."]}